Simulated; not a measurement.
{"formula": "BaCaAg2P2", "space_group": "P-3m1", "property": "electronic permittivity and Born charges", "method": {"name": "HSE06 perturbation theory, with the ions held, on the structure from r²SCAN", "program": "dft", "known_error": "In our tests of HSE06 on 19 crystals without moments, the electronic permittivity was typically 2% from the measured one, and at worst 35% too low."}, "notes": ["The indices and the reflectance, at normal incidence, hold well below the gap and above the vibrations, and the polarisability is by Clausius and Mossotti's relation. A single permittivity is a mean over directions, and the single index and the reflectance follow from the mean electronic permittivity. The principal indices are listed lowest first, and the birefringence is their spread.", "Tensors have x along a and y in the plane of a and b, and a Born tensor is that of the atom at its site's listed position, with a row for each direction of the field.", "The structure's stability wasn't tested in HSE06."], "caution": "Some of these results are doubtful; see the notes after them.", "structure": {"cell": {"a": 4.416, "c": 8.282}, "sites": [["Ba", "1a", 0, 0, 0], ["Ca", "1b", 0, 0, 0.5], ["Ag", "2d", "1/3", "2/3", 0.2839], ["P", "2d", "1/3", "2/3", 0.7288]], "relaxed_in": "r²SCAN", "starting_structure": "a calculated one from the Alexandria database"}, "values": {"electronic_permittivity": 10.4, "refractive_index": 3.22, "principal_refractive_indices": [2.948, 3.346, 3.346], "birefringence": 0.398, "reflectance_below_the_gap": 0.277, "electronic_polarisability_Å3_per_formula_unit": 25.3, "electronic_permittivity_tensor": [[11.2, 0, 0], [0, 11.2, 0], [0, 0, 8.69]], "born_charges_e": [{"site": "Ba", "mean": 2.85, "tensor": [[2.43, 0, 0], [0, 2.43, 0], [0, 0, 3.68]]}, {"site": "Ca", "mean": 2.42, "tensor": [[2.46, 0, 0], [0, 2.46, 0], [0, 0, 2.34]]}, {"site": "Ag", "mean": 0.63, "tensor": [[0.85, 0, 0], [0, 0.85, 0], [0, 0, 0.17]]}, {"site": "P", "mean": -3.26, "tensor": [[-3.3, 0, 0], [0, -3.3, 0], [0, 0, -3.18]]}]}, "ground_state": {"method": "r²SCAN", "program": "dft", "energy_above_hull_meV_per_atom": 11, "magnetic_order": "none"}, "notes_on_the_results": {"notes": ["Where the gap without exact exchange is narrow or closed, as it is here, HSE06's electronic permittivity can be far off.", "The remaining notes are on the crystal's structure and ground state.", "In r²SCAN, a gap as narrow as this crystal's is often half the real one, or less."]}, "run_times": {"this_property": ["HSE06 single point (6 atoms, 75 k-points): 11 s on 16 vCPUs (AMD EPYC).", "HSE06 DFPT permittivity and Born charges with their ground state (6 atoms, 75 k-points, 1,536-point k-mesh for the field's response in a reduced basis, 7,840-point k-mesh for the sum of the electric susceptibility, 18-point k-mesh for the exact exchange in that response): 6.7 min on 32 vCPUs (AMD EPYC).", "Together these used 3.6 vCPU-hours."]}}